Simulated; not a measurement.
{"series": "Core levels of the products of the adsorption of CCTBA on monoclinic ZrO₂(-111)", "what_changes": "how the surface is ended", "about": "These values are gathered from the members' own records, and the series may have further members that aren't given here. A pair of members is compared in the methods that have both. The methods disagree on it if two put it in opposite orders, each by more than any stated margin, and it's otherwise too close to tell if one is within that margin. Signs are counted likewise. A percentage is null where the mean size is within the margin. Agreement between methods doesn't show that they're right.", "quantities": [{"quantity": "Co 2p3/2 binding energy from the clean face's vacuum level, in eV", "methods_and_checks": ["Plane-wave PAW DFT in VASP 6.6.1, as the difference of total energies with and without a core hole, corrected on a surface for the hole's periodic images. Each functional takes the same structure, which r²SCAN+rVV10 in our DFT code relaxed, mostly from a learned potential's proposal. Each element's binding energies are tied to one measured line, so the functionals' agreement on their size shows little, and it's their changes between members that test them. The runs have a frozen core, and on our test molecules r²SCAN's 2p shifts of Al, Si, P and S were on average 6 to 7% larger than all-electron PySCF's, by up to 0.6 eV, and some metals' were off by as large a share or more. A small shift whose initial- and final-state parts nearly cancel can be off by a larger one. A member with unlike atoms of an element gives the sort that its note names. Unless the quantity names an element, that atom can be of another element from one member to the next, as the one that binds comes first. Outside metals each face has its own zero, its vacuum level, so a change of binding energy between faces includes that of their potentials, and spectra wouldn't show it as it stands. Members can differ in their site and coverage, and their own records have the known errors."], "members": [{"member": "bare monoclinic ZrO₂(-111)", "note": "2p3/2 of Co in C12H10Co2O6, bonded to 4 C and Co, and to O of the surface; its sort is unchecked against measurements", "r²SCAN": 786.52, "HSE06": 786.64, "PBEsol": 786.38}, {"member": "hydroxylated monoclinic ZrO₂(-111), with 4.5 bridging OH per nm²", "note": "2p3/2 of Co in C12H10Co2O6, bonded to 4 C and Co, and to O of the surface; its sort is unchecked against measurements", "r²SCAN": 786.06, "HSE06": 786.14, "PBEsol": 785.91}], "agreement": {"margin": 0.1, "all methods": {"on_each_member's_sign": {"agree": 2, "disagree": 0}, "on_each_pair's_order": {"agree": 1, "disagree": 0}}, "HSE06 against r²SCAN": {"on_each_member's_sign": {"agree": 2, "disagree": 0}, "on_each_pair's_order": {"agree": 1, "disagree": 0}, "mean_difference": 0.1, "mean_absolute_difference_as_percent_of_the_mean_size": 0.0, "mean_absolute_difference_in_changes_between_members_as_percent_of_their_mean_size": 8.7}, "PBEsol against r²SCAN": {"on_each_member's_sign": {"agree": 2, "disagree": 0}, "on_each_pair's_order": {"agree": 1, "disagree": 0}, "mean_difference": -0.145, "mean_absolute_difference_as_percent_of_the_mean_size": 0.0, "mean_absolute_difference_in_changes_between_members_as_percent_of_their_mean_size": 2.2}}}, {"quantity": "shift from free CCTBA's Co bonded to 5 C and Co, in eV", "methods_and_checks": ["Plane-wave PAW DFT in VASP 6.6.1, as the difference of total energies with and without a core hole, corrected on a surface for the hole's periodic images. Each functional takes the same structure, which r²SCAN+rVV10 in our DFT code relaxed, mostly from a learned potential's proposal. Each element's binding energies are tied to one measured line, so the functionals' agreement on their size shows little, and it's their changes between members that test them. The runs have a frozen core, and on our test molecules r²SCAN's 2p shifts of Al, Si, P and S were on average 6 to 7% larger than all-electron PySCF's, by up to 0.6 eV, and some metals' were off by as large a share or more. A small shift whose initial- and final-state parts nearly cancel can be off by a larger one. A member with unlike atoms of an element gives the sort that its note names. Unless the quantity names an element, that atom can be of another element from one member to the next, as the one that binds comes first. Outside metals each face has its own zero, its vacuum level, so a change of binding energy between faces includes that of their potentials, and spectra wouldn't show it as it stands. Members can differ in their site and coverage, and their own records have the known errors."], "members": [{"member": "bare monoclinic ZrO₂(-111)", "note": "2p3/2 of Co in C12H10Co2O6, bonded to 4 C and Co, and to O of the surface; counted from free CCTBA's Co bonded to 5 C and Co; its sort is unchecked against measurements", "r²SCAN": -0.35, "HSE06": -0.02, "PBEsol": -0.48}, {"member": "hydroxylated monoclinic ZrO₂(-111), with 4.5 bridging OH per nm²", "note": "2p3/2 of Co in C12H10Co2O6, bonded to 4 C and Co, and to O of the surface; counted from free CCTBA's Co bonded to 5 C and Co; its sort is unchecked against measurements", "r²SCAN": -0.81, "HSE06": -0.52, "PBEsol": -0.94}], "agreement": {"margin": 0.1, "all methods": {"on_each_member's_sign": {"agree": 1, "disagree": 0, "too_close_to_tell": 1}, "on_each_pair's_order": {"agree": 1, "disagree": 0}}, "HSE06 against r²SCAN": {"on_each_member's_sign": {"agree": 1, "disagree": 0, "too_close_to_tell": 1}, "on_each_pair's_order": {"agree": 1, "disagree": 0}, "mean_difference": 0.31, "mean_absolute_difference_as_percent_of_the_mean_size": 53.4, "mean_absolute_difference_in_changes_between_members_as_percent_of_their_mean_size": 8.7}, "PBEsol against r²SCAN": {"on_each_member's_sign": {"agree": 2, "disagree": 0}, "on_each_pair's_order": {"agree": 1, "disagree": 0}, "mean_difference": -0.13, "mean_absolute_difference_as_percent_of_the_mean_size": 22.4, "mean_absolute_difference_in_changes_between_members_as_percent_of_their_mean_size": 0.0}}}, {"quantity": "O 1s binding energy from the clean face's vacuum level, in eV", "methods_and_checks": ["Plane-wave PAW DFT in VASP 6.6.1, as the difference of total energies with and without a core hole, corrected on a surface for the hole's periodic images. Each functional takes the same structure, which r²SCAN+rVV10 in our DFT code relaxed, mostly from a learned potential's proposal. Each element's binding energies are tied to one measured line, so the functionals' agreement on their size shows little, and it's their changes between members that test them. The runs have a frozen core, and on our test molecules r²SCAN's 2p shifts of Al, Si, P and S were on average 6 to 7% larger than all-electron PySCF's, by up to 0.6 eV, and some metals' were off by as large a share or more. A small shift whose initial- and final-state parts nearly cancel can be off by a larger one. A member with unlike atoms of an element gives the sort that its note names. Unless the quantity names an element, that atom can be of another element from one member to the next, as the one that binds comes first. Outside metals each face has its own zero, its vacuum level, so a change of binding energy between faces includes that of their potentials, and spectra wouldn't show it as it stands. Members can differ in their site and coverage, and their own records have the known errors."], "members": [{"member": "bare monoclinic ZrO₂(-111)", "note": "1s of O in C12H10Co2O6, bonded to C, and to Zr of the surface; the mean of 1 at 536.88 and 1 at 539.34 in r²SCAN; its own record has a doubt; its sort is unchecked against measurements. At least one line's energy was slow to settle, probably as electrons drifted into a level that the hole pulls down, so every functional's value may include some or all of that transfer.", "HSE06": 538.01, "PBEsol": 538.17}, {"member": "hydroxylated monoclinic ZrO₂(-111), with 4.5 bridging OH per nm²", "note": "1s of O in C12H10Co2O6, bonded to C, and to Zr of the surface; its sort is unchecked against measurements", "r²SCAN": 536.35, "HSE06": 536.13, "PBEsol": 536.46}]}, {"quantity": "shift from free CCTBA's O bonded to C, in eV", "methods_and_checks": ["Plane-wave PAW DFT in VASP 6.6.1, as the difference of total energies with and without a core hole, corrected on a surface for the hole's periodic images. Each functional takes the same structure, which r²SCAN+rVV10 in our DFT code relaxed, mostly from a learned potential's proposal. Each element's binding energies are tied to one measured line, so the functionals' agreement on their size shows little, and it's their changes between members that test them. The runs have a frozen core, and on our test molecules r²SCAN's 2p shifts of Al, Si, P and S were on average 6 to 7% larger than all-electron PySCF's, by up to 0.6 eV, and some metals' were off by as large a share or more. A small shift whose initial- and final-state parts nearly cancel can be off by a larger one. A member with unlike atoms of an element gives the sort that its note names. Unless the quantity names an element, that atom can be of another element from one member to the next, as the one that binds comes first. Outside metals each face has its own zero, its vacuum level, so a change of binding energy between faces includes that of their potentials, and spectra wouldn't show it as it stands. Members can differ in their site and coverage, and their own records have the known errors."], "members": [{"member": "bare monoclinic ZrO₂(-111)", "note": "1s of O in C12H10Co2O6, bonded to C, and to Zr of the surface; the mean of 1 at -2.64 and 1 at -0.18 in r²SCAN; counted from free CCTBA's O bonded to C; its own record has a doubt; its sort is unchecked against measurements. At least one line's energy was slow to settle, probably as electrons drifted into a level that the hole pulls down, so every functional's value may include some or all of that transfer.", "HSE06": -1.5, "PBEsol": -1.38}, {"member": "hydroxylated monoclinic ZrO₂(-111), with 4.5 bridging OH per nm²", "note": "1s of O in C12H10Co2O6, bonded to C, and to Zr of the surface; counted from free CCTBA's O bonded to C; its sort is unchecked against measurements", "r²SCAN": -3.17, "HSE06": -3.38, "PBEsol": -3.09}]}, {"quantity": "C 1s binding energy from the clean face's vacuum level, in eV", "methods_and_checks": ["Plane-wave PAW DFT in VASP 6.6.1, as the difference of total energies with and without a core hole, corrected on a surface for the hole's periodic images. Each functional takes the same structure, which r²SCAN+rVV10 in our DFT code relaxed, mostly from a learned potential's proposal. Each element's binding energies are tied to one measured line, so the functionals' agreement on their size shows little, and it's their changes between members that test them. The runs have a frozen core, and on our test molecules r²SCAN's 2p shifts of Al, Si, P and S were on average 6 to 7% larger than all-electron PySCF's, by up to 0.6 eV, and some metals' were off by as large a share or more. A small shift whose initial- and final-state parts nearly cancel can be off by a larger one. A member with unlike atoms of an element gives the sort that its note names. Unless the quantity names an element, that atom can be of another element from one member to the next, as the one that binds comes first. Outside metals each face has its own zero, its vacuum level, so a change of binding energy between faces includes that of their potentials, and spectra wouldn't show it as it stands. Members can differ in their site and coverage, and their own records have the known errors."], "members": [{"member": "bare monoclinic ZrO₂(-111)", "note": "1s of C in C12H10Co2O6, bonded to O and Co; its own record has a doubt; its sort is unchecked against measurements. Its energy was slow to settle, probably as electrons drifted into a level that the hole pulls down, so every functional's value may include some or all of that transfer.", "HSE06": 293.4, "PBEsol": 292.91}, {"member": "hydroxylated monoclinic ZrO₂(-111), with 4.5 bridging OH per nm²", "note": "1s of C in C12H10Co2O6, bonded to O and Co; its own record has a doubt; its sort is unchecked against measurements. Its energy was slow to settle, probably as electrons drifted into a level that the hole pulls down, so every functional's value may include some or all of that transfer.", "HSE06": 292.66, "PBEsol": 292.33}]}, {"quantity": "shift from free CCTBA's C bonded to O and Co, in eV", "methods_and_checks": ["Plane-wave PAW DFT in VASP 6.6.1, as the difference of total energies with and without a core hole, corrected on a surface for the hole's periodic images. Each functional takes the same structure, which r²SCAN+rVV10 in our DFT code relaxed, mostly from a learned potential's proposal. Each element's binding energies are tied to one measured line, so the functionals' agreement on their size shows little, and it's their changes between members that test them. The runs have a frozen core, and on our test molecules r²SCAN's 2p shifts of Al, Si, P and S were on average 6 to 7% larger than all-electron PySCF's, by up to 0.6 eV, and some metals' were off by as large a share or more. A small shift whose initial- and final-state parts nearly cancel can be off by a larger one. A member with unlike atoms of an element gives the sort that its note names. Unless the quantity names an element, that atom can be of another element from one member to the next, as the one that binds comes first. Outside metals each face has its own zero, its vacuum level, so a change of binding energy between faces includes that of their potentials, and spectra wouldn't show it as it stands. Members can differ in their site and coverage, and their own records have the known errors."], "members": [{"member": "bare monoclinic ZrO₂(-111)", "note": "1s of C in C12H10Co2O6, bonded to O and Co; counted from free CCTBA's C bonded to O and Co (the mean of 6 such atoms, at 293.23 eV in r²SCAN, which lie from 293.15 to 293.38); its own record has a doubt; its sort is unchecked against measurements. Its energy was slow to settle, probably as electrons drifted into a level that the hole pulls down, so every functional's value may include some or all of that transfer.", "HSE06": -0.19, "PBEsol": -0.33}, {"member": "hydroxylated monoclinic ZrO₂(-111), with 4.5 bridging OH per nm²", "note": "1s of C in C12H10Co2O6, bonded to O and Co; counted from free CCTBA's C bonded to O and Co (the mean of 6 such atoms, at 293.23 eV in r²SCAN, which lie from 293.15 to 293.38); its own record has a doubt; its sort is unchecked against measurements. Its energy was slow to settle, probably as electrons drifted into a level that the hole pulls down, so every functional's value may include some or all of that transfer.", "HSE06": -0.93}]}, {"quantity": "shift from free CCTBA's C bonded to 2 C and 2 Co, in eV", "methods_and_checks": ["Plane-wave PAW DFT in VASP 6.6.1, as the difference of total energies with and without a core hole, corrected on a surface for the hole's periodic images. Each functional takes the same structure, which r²SCAN+rVV10 in our DFT code relaxed, mostly from a learned potential's proposal. Each element's binding energies are tied to one measured line, so the functionals' agreement on their size shows little, and it's their changes between members that test them. The runs have a frozen core, and on our test molecules r²SCAN's 2p shifts of Al, Si, P and S were on average 6 to 7% larger than all-electron PySCF's, by up to 0.6 eV, and some metals' were off by as large a share or more. A small shift whose initial- and final-state parts nearly cancel can be off by a larger one. A member with unlike atoms of an element gives the sort that its note names. Unless the quantity names an element, that atom can be of another element from one member to the next, as the one that binds comes first. Outside metals each face has its own zero, its vacuum level, so a change of binding energy between faces includes that of their potentials, and spectra wouldn't show it as it stands. Members can differ in their site and coverage, and their own records have the known errors."], "members": [{"member": "bare monoclinic ZrO₂(-111)", "note": "1s of C in C12H10Co2O6, bonded to 3 C and Co; counted from free CCTBA's C bonded to 2 C and 2 Co; its sort is unchecked against measurements", "r²SCAN": -0.09, "HSE06": -0.03, "PBEsol": -0.17}, {"member": "hydroxylated monoclinic ZrO₂(-111), with 4.5 bridging OH per nm²", "note": "1s of C in C12H10Co2O6, bonded to 3 C and Co; counted from free CCTBA's C bonded to 2 C and 2 Co; its sort is unchecked against measurements", "r²SCAN": -0.51, "HSE06": -0.47, "PBEsol": -0.6}], "agreement": {"margin": 0.1, "all methods": {"on_each_member's_sign": {"agree": 1, "disagree": 0, "too_close_to_tell": 1}, "on_each_pair's_order": {"agree": 1, "disagree": 0}}, "HSE06 against r²SCAN": {"on_each_member's_sign": {"agree": 1, "disagree": 0, "too_close_to_tell": 1}, "on_each_pair's_order": {"agree": 1, "disagree": 0}, "mean_difference": 0.05, "mean_absolute_difference_as_percent_of_the_mean_size": 16.7, "mean_absolute_difference_in_changes_between_members_as_percent_of_their_mean_size": 4.8}, "PBEsol against r²SCAN": {"on_each_member's_sign": {"agree": 1, "disagree": 0, "too_close_to_tell": 1}, "on_each_pair's_order": {"agree": 1, "disagree": 0}, "mean_difference": -0.085, "mean_absolute_difference_as_percent_of_the_mean_size": 28.3, "mean_absolute_difference_in_changes_between_members_as_percent_of_their_mean_size": 2.4}}}, {"quantity": "shift from free CCTBA's C bonded to H, C and 2 Co, in eV", "methods_and_checks": ["Plane-wave PAW DFT in VASP 6.6.1, as the difference of total energies with and without a core hole, corrected on a surface for the hole's periodic images. Each functional takes the same structure, which r²SCAN+rVV10 in our DFT code relaxed, mostly from a learned potential's proposal. Each element's binding energies are tied to one measured line, so the functionals' agreement on their size shows little, and it's their changes between members that test them. The runs have a frozen core, and on our test molecules r²SCAN's 2p shifts of Al, Si, P and S were on average 6 to 7% larger than all-electron PySCF's, by up to 0.6 eV, and some metals' were off by as large a share or more. A small shift whose initial- and final-state parts nearly cancel can be off by a larger one. A member with unlike atoms of an element gives the sort that its note names. Unless the quantity names an element, that atom can be of another element from one member to the next, as the one that binds comes first. Outside metals each face has its own zero, its vacuum level, so a change of binding energy between faces includes that of their potentials, and spectra wouldn't show it as it stands. Members can differ in their site and coverage, and their own records have the known errors."], "members": [{"member": "bare monoclinic ZrO₂(-111)", "note": "1s of C in C12H10Co2O6, bonded to H, C and 2 Co; counted from free CCTBA's C bonded to H, C and 2 Co; its sort is unchecked against measurements", "r²SCAN": -0.32, "HSE06": -0.24}, {"member": "hydroxylated monoclinic ZrO₂(-111), with 4.5 bridging OH per nm²", "note": "1s of C in C12H10Co2O6, bonded to H, C and 2 Co; counted from free CCTBA's C bonded to H, C and 2 Co; its sort is unchecked against measurements", "r²SCAN": -0.62, "HSE06": -0.58, "PBEsol": -0.61}]}, {"quantity": "shift from the substrate's own line, of a surface atom that the species has changed, in eV", "methods_and_checks": ["Plane-wave PAW DFT in VASP 6.6.1, as the difference of total energies with and without a core hole, corrected on a surface for the hole's periodic images. Each functional takes the same structure, which r²SCAN+rVV10 in our DFT code relaxed, mostly from a learned potential's proposal. Each element's binding energies are tied to one measured line, so the functionals' agreement on their size shows little, and it's their changes between members that test them. The runs have a frozen core, and on our test molecules r²SCAN's 2p shifts of Al, Si, P and S were on average 6 to 7% larger than all-electron PySCF's, by up to 0.6 eV, and some metals' were off by as large a share or more. A small shift whose initial- and final-state parts nearly cancel can be off by a larger one. A member with unlike atoms of an element gives the sort that its note names. Unless the quantity names an element, that atom can be of another element from one member to the next, as the one that binds comes first. Outside metals each face has its own zero, its vacuum level, so a change of binding energy between faces includes that of their potentials, and spectra wouldn't show it as it stands. Members can differ in their site and coverage, and their own records have the known errors."], "members": [{"member": "bare monoclinic ZrO₂(-111)", "note": "3d5/2 of surface Zr bonded to 6 O, and to O of the species; its sort is unchecked against measurements", "r²SCAN": 0.08, "HSE06": 0.11, "PBEsol": 0.07}, {"member": "hydroxylated monoclinic ZrO₂(-111), with 4.5 bridging OH per nm²", "note": "3d5/2 of surface Zr bonded to 6 O, and to O of the species; its sort is unchecked against measurements", "r²SCAN": 0.1, "HSE06": 0.11, "PBEsol": 0.09}], "agreement": {"margin": 0.1, "all methods": {"on_each_member's_sign": {"agree": 0, "disagree": 0, "too_close_to_tell": 2}, "on_each_pair's_order": {"agree": 0, "disagree": 0, "too_close_to_tell": 1}}, "HSE06 against r²SCAN": {"on_each_member's_sign": {"agree": 0, "disagree": 0, "too_close_to_tell": 2}, "on_each_pair's_order": {"agree": 0, "disagree": 0, "too_close_to_tell": 1}, "mean_difference": 0.02, "mean_absolute_difference_as_percent_of_the_mean_size": null, "mean_absolute_difference_in_changes_between_members_as_percent_of_their_mean_size": null}, "PBEsol against r²SCAN": {"on_each_member's_sign": {"agree": 0, "disagree": 0, "too_close_to_tell": 2}, "on_each_pair's_order": {"agree": 0, "disagree": 0, "too_close_to_tell": 1}, "mean_difference": -0.01, "mean_absolute_difference_as_percent_of_the_mean_size": null, "mean_absolute_difference_in_changes_between_members_as_percent_of_their_mean_size": null}}}]}